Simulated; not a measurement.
{"formula": "HfTa5C5", "space_group": "C2/m", "property": "core-level shift in X-ray photoemission", "of": {"line": "Ta 4f", "reference": "tantalum, in space group 229"}, "method": {"name": "r²SCAN without spin–orbit coupling, with a core electron lifted to the Fermi level on one atom in a supercell of 44 atoms, and the valence electrons relaxed (ΔSCF). Our own script subtracts the reference crystal's result", "program": "VASP 6.6.1", "known_error": "In our tests on 43 lines of metals it missed the measured shifts by 0.3 eV on average, and Pd's and Pt's in intermetallics were about 0.6 too high."}, "notes": ["The sites of Ta are numbered as the structure lists them, and a value without a site is the mean over its atoms.", "A positive shift is a higher binding energy than the reference's. The initial-state part is from the level's depth in the ground state, and the screening part is positive where the hole is screened less well than in the reference. Satellites, vibrations and surfaces are left out.", "The level's depth is from the crystal's own cell, and the screening part from two runs of the supercell with the same settings, with the hole and without. There the hole's atom is a species of its own, and the others may have softer PAW files.", "The reference was calculated at its measured structure."], "structure": {"cell": {"a": 9.957, "b": 4.504, "c": 6.282, "beta": 108.58}, "sites": [["Hf", "2a", 0, 0, 0], ["Ta", "2c", 0, 0, 0.5], ["Ta", "4i", 0.3286, 0, 0.6682], ["Ta", "4i", 0.3301, 0, 0.1634], ["C", "2b", 0, 0.5, 0], ["C", "4i", 0.1679, 0, 0.3379], ["C", "4i", 0.1707, 0, 0.8327]], "relaxed_in": "r²SCAN", "starting_structure": "a calculated one from the Alexandria database"}, "values": {"binding_energy_from_the_fermi_level_eV": 23.13, "binding_energy_shift_eV": 1.53, "initial_state_part_eV": 1.36, "screening_part_eV": 0.17, "binding_energy_from_the_fermi_level_by_site_eV": {"Ta1": 22.86, "Ta2": 23.23, "Ta3": 23.16}, "binding_energy_shift_by_site_eV": {"Ta1": 1.26, "Ta2": 1.63, "Ta3": 1.56}, "initial_state_part_by_site_eV": {"Ta1": 1.13, "Ta2": 1.43, "Ta3": 1.39}, "screening_part_by_site_eV": {"Ta1": 0.13, "Ta2": 0.2, "Ta3": 0.17}, "counted_from": "the Fermi level", "reference_counted_from": "the Fermi level"}, "ground_state": {"method": "r²SCAN", "program": "our DFT code", "energy_above_hull_meV_per_atom": 32, "magnetic_order": "none"}, "run_times": {"this_property": ["VASP, r²SCAN ground state with its core levels, 2 runs: 19 s (1 atom, 23×23×23 k-mesh) and 2.7 min (11 atoms, 672 k-points) on 16 vCPUs.", "VASP, r²SCAN ΔSCF core-level binding energy from a ground state and a core-hole run, 4 runs: from 5.0 min (27 atoms, 4×4×4 k-mesh) to 9.9 min (44 atoms, 48 k-points) on 16 vCPUs, summing to 31 min.", "Together these used 9.2 vCPU-hours.", "Its runs, timed or not, include those on its reference."]}}